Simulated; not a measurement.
{"formula": "Pu3Cl7F", "space_group": "Cm", "property": "magnetic ground state among collinear orders", "method": {"name": "r²SCAN+rVV10", "program": "dft", "known_error": "On compounds of Ce, Yb and the actinides in our tests, it told rightly whether a magnet has a net moment or is an antiferromagnet in 29 of 41, and gave moments to 30 of 43 that have no magnetic order."}, "notes": ["The moments are spins alone, and a site's is that within a sphere whose radius is about 0.4 of its atom's shortest bond.", "A label such as Pu2 counts that element's sites, in the structure's order.", "The values with spin–orbit coupling rest on a further run, with no atom moved and the spins started along c. All the others leave it out. A small change in an actinide's spin doesn't show that the coupling matters little.", "The polarisation is averaged over about 0.1 eV.", "A partly filled 5f shell has several states in r²SCAN, and a calculation can end in one that is up to 0.1 eV per atom above the lowest, with another gap and another ranking of the magnetic orders. In our tests, r²SCAN's volumes for metals with moments on plutonium ran from 6% too small to 10% too large. An order of the 5f electrons can distort a crystal far more here than it really does: in our tests it strained a cubic one by 3.5%.", "The moments on plutonium are the spins alone, without the orbital moment, which opposes the spin and is usually as large or larger. The real moments on plutonium, and their order, may be quite different, and in many such metals they vanish. With five 5f electrons plutonium's real moment is about 1 μB at most, and with six it is zero, so a larger spin here doesn't mean a larger real moment.", "Without a U, r²SCAN+rVV10 can turn an insulating oxide or halide with moments into a metal.", "r²SCAN+rVV10 can give a metal moments that are too large, or that the real one lacks, and can choose the wrong order."], "caution": "Some of these results are doubtful; see the notes after them.", "values": {"magnetic_order": "ferromagnetic", "kind_of_order_is_decided_in_this_method": false, "net_moment_μB_per_formula_unit": 16.0, "magnetisation_T": 0.58, "site_moments_μB": {"Pu2": 4.73, "Pu1": 4.74}, "spin_polarisation_at_fermi_level_percent": 100, "whole_band_gap_of_the_insulating_spin_eV": 5.5, "with_spin_orbit": {"sizes_of_spin_moments_μB": {"Pu": 4.57}, "net_spin_moment_μB_per_formula_unit": 15.57}, "without_it_on_the_same_k_points": {"sizes_of_spin_moments_μB": {"Pu": 4.73}, "net_spin_moment_μB_per_formula_unit": 16.0}, "list_of_orders_from_another_structure_or_filling": [{"order": "spins opposed in 2/3 of the Pu–Pu pairs at 3.99 Å, none at 4.29 Å and none at 5.40 Å", "energy_meV_per_magnetic_atom": -9.2}, {"order": "spins opposed in 2/3 of the Pu–Pu pairs at 3.99 Å, none at 4.29 Å and all at 5.40 Å", "energy_meV_per_magnetic_atom": -8.8}, {"order": "spins opposed in none of the Pu–Pu pairs at 3.99 Å, 2/3 at 4.29 Å and none at 5.40 Å", "energy_meV_per_magnetic_atom": -1.8}, {"order": "spins opposed in none of the Pu–Pu pairs at 3.99 Å, 2/3 at 4.29 Å and all at 5.40 Å", "energy_meV_per_magnetic_atom": -1.3}, {"order": "parallel spins", "energy_meV_per_magnetic_atom": 0}]}, "structure": {"cell": {"a": 14.347, "b": 8.213, "c": 5.456, "beta": 91}, "sites": [["Pu", "2a", 0, 0, 0], ["Pu", "4b", 0.2413, 0.2412, 0.9828], ["Cl", "2a", 0.3038, 0, 0.6752], ["Cl", "2a", 0.6666, 0, 0.2304], ["Cl", "2a", 0.8282, 0, 0.7321], ["Cl", "4b", 0.0804, 0.2293, 0.7017], ["Cl", "4b", 0.4087, 0.2505, 0.229], ["F", "2a", 0.1627, 0, 0.1301]], "relaxed_in": "r²SCAN+rVV10", "starting_structure": "a calculated one from the Alexandria database"}, "ground_state": {"method": "r²SCAN+rVV10", "program": "dft", "energy_above_hull_meV_per_atom": 165}, "notes_on_the_results": {"notes": ["By their coarse meshes of k-points, the list's energies can be several meV off.", "The runs in the list of orders had another structure, spin state or filling of the orbitals than the ground state, so their energies don't measure the coupling of its spins.", "The crystal's relaxation began in space group P3m1 with 11 atoms in the primitive cell, and didn't keep that symmetry.", "The magnetic order is undecided, since an order that lay near or below parallel spins in rougher runs has no final run on this structure. The values are for the lowest that has one.", "This is the lowest state found from 13 collinear starts. The list's distances and energies, per Pu, are from rougher runs with fewer k-points, on the structure to which parallel spins first relaxed. With the two compared states relaxed and with the full k-points, the best other state lies 15.8 meV per Pu higher. The list leaves out further states, from −0.8 up.", "Parallel spins gain 21 meV per Pu by a distortion that changes the crystal's symmetry, to which an opposed order led. Much of that gain may come from another filling of the f orbitals, and not from the atoms' moves.", "Another order, which lay 8.8 meV per Pu below parallel spins in the rougher runs, has no final run on this state's structure. So their lead may be smaller.", "The ground state's Fermi level lies about 0.1 eV above a gap of about 0.4 eV, with 1 electron between them for every 11 atoms. It is a half-metal, with its gap in the minority spin. DFT can miss strong correlation in the 5f bands of plutonium, so the real states at the Fermi level may be quite different."]}}